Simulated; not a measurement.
{"formula": "NbV3O8", "space_group": "Cm", "property": "altermagnetism and spin splitting", "method": {"name": "r²SCAN+U (U = 1 eV on V)", "program": "dft", "known_error": "Its classing of a given order agreed with a second analysis for all 137 antiferromagnets in our tests, so it is as sure as the calculated order and structure."}, "notes": ["These values belong to the calculated collinear order, which may well not be the real one, and another order would have others.", "The remaining notes are on the crystal's structure and ground state.", "In our tests on oxides, the gap in r²SCAN with a U missed measured ones by 0.5 eV on average, and was about as often too wide as too narrow.", "r²SCAN+U can choose the wrong magnetic order, or give one to a crystal that really has none."], "structure": {"cell": {"a": 12.188, "b": 3.794, "c": 6.592, "beta": 106.46}, "sites": [["Nb", "2a", 0, 0, 0], ["V", "2a", 0.0996, 0, 0.5806], ["V", "2a", 0.2955, 0, 0.9723], ["V", "2a", 0.396, 0, 0.5442], ["O", "2a", 0.0636, 0, 0.2815], ["O", "2a", 0.1351, 0, 0.9065], ["O", "2a", 0.2496, 0, 0.6453], ["O", "2a", 0.3329, 0, 0.2887], ["O", "2a", 0.4617, 0, 0.9358], ["O", "2a", 0.5567, 0, 0.571], ["O", "2a", 0.8342, 0, 0.9838], ["O", "2a", 0.937, 0, 0.6281]], "relaxed_in": "r²SCAN+U (U = 1 eV on V)", "starting_structure": "a calculated one from the Materials Project"}, "values": {"is_altermagnet": false, "largest_spin_moment_within_a_sphere_μB": 1.38}, "ground_state": {"method": "r²SCAN+U", "program": "dft", "energy_above_hull_meV_per_atom": 27, "magnetic_order": "antiferromagnetic"}, "notes_on_the_results": {"notes": ["In the calculated order, spins are parallel out to 2.98 Å, and opposed in half of the V1–V3 pairs at 3.08 Å and in none of the V2–V3 pairs at 3.38 Å. An element's sites are numbered as they come in the structure. The real crystal's pattern can be another.", "It isn't an altermagnet, since a translation takes one spin's atoms to the other's, which makes the two spins' bands the same at every k-point. None of the orders that were searched is one."]}}